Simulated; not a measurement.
{"title": "On α-AlF₃(01-12) at its fivefold site, one Al atom takes 3 Br in exchange for the surface's halide", "sort": "ligand exchange", "process": "A model of a step in thermal atomic layer etching. Materials and reagents are varied systematically, so this pair needn't be a known or workable etch.", "surface": "α-AlF₃(01-12) at its fivefold site. The reacting atom is one of the top Al atoms, chosen for its low coordination. It starts with 5 F as neighbours, of which no F is terminal.", "notation": "Each energy is that of its equation's right side less the left, so it's negative where energy is released. What isn't in square brackets is a gas.", "series": [{"series": "On fluorides and fluorinated surfaces, a metal atom takes 3 Br in exchange for the surface's halide", "what_changes": "the surface", "here": "α-AlF₃(01-12) at its fivefold site"}, {"series": "On surfaces of AlF₃, a metal atom takes 3 Br in exchange for the surface's halide", "what_changes": "the face or the site", "here": "α-AlF₃(01-12) at its fivefold site"}, {"series": "On the fivefold site of the (01-12) face of a trifluoride of corner-sharing octahedra, a metal atom takes 3 Br in exchange for the surface's halide", "what_changes": "the compound", "here": "AlF₃"}, {"series": "On α-AlF₃(01-12) at its fivefold site, one Al atom takes 3 of an anionic ligand in exchange for the surface's halide", "what_changes": "the ligand", "here": "Br"}, {"series": "On α-AlF₃(01-12) at its fivefold site, one Al atom takes one Br after another", "what_changes": "their number", "here": 3}, {"series": "On fluorides and fluorinated surfaces, a metal atom takes as many Br as its valence", "what_changes": "the surface", "here": "α-AlF₃(01-12) at its fivefold site"}], "method": {"slab": "The slab was cut from the crystal, at r²SCAN+rVV10's lattice, as a stoichiometric and nonpolar one whose ending the learned potential PET-MAD chose. Both its sides were relaxed in r²SCAN+rVV10 before its lowest atoms were held. For this record DFT relaxed all but the 56 held atoms of the slab's 192 (Al₄₈F₁₄₄), in a periodic cell of 13.87 by 13.87 Å at 88° (1.92 nm²) that is 30 Å high.", "dft": "Plane-wave PAW DFT in our DFT code, with a cutoff of 570 eV (around which the plane waves fade out), the Γ point alone, Gaussian smearing of 0.02 eV and a dipole correction. Each gas is one molecule in a box, at the same cutoff. Structures were converged on r²SCAN+rVV10's own forces, to 0.03 eV/Å unless a doubt says otherwise, by our optimiser, in which a learned potential only chooses the next point. Each energy is then a single point with a search for lower electronic states, magnetic ones included. The values in HSE06-D3(BJ), rev-vdW-DF2, RPBE and ωB97M-V are such single points on r²SCAN+rVV10's structures, and not those methods' own minima or saddles. RPBE has no dispersion term, so can put a state that dispersion binds, as it does a large adsorbed molecule, far too high.", "search": "Each changed surface was searched with the potential PET-MAD-S 1.6, learned from r²SCAN without spin, with D3(BJ) added, in 432 to 576 relaxations from random starts, short hot dynamics, ligands placed anew and hops of anions. Only forms in which every ligand is whole and bonded to the reacting atom, and no other metal atom has moved by over 1.6 Å, were counted. Those counts include a deeper search, from new starts and with more moves of anions, for the surface with 2 Br on its Al atom and 2 F fewer, the surface with 3 Br on its Al atom and 3 F fewer and the surface without its Al atom and 3 F. The vacancy was also searched without the limit on moves. More starts were then made from these states' forms and their relatives' (with other ligands, or more or fewer, on this slab or a like one), and most were first relaxed and ranked with a second learned potential. Such a start led DFT to the given form of [the surface without its Al atom and 3 F, with its other metal atoms free to change sites]. This record's counts and times leave out that ranking, and the starts that weren't kept. Molecules' shapes and spins were searched with the learned potential OrbMol-v2. DFT relaxed the lowest one or few of each, and its own lowest is given. A lower form may exist.", "crystal": "The bulk crystal is AlF₃ in the space group R-3c, relaxed in r²SCAN+rVV10, with a 5×5×5 mesh of k-points."}, "known_errors": ["This sort missed our check against the temperatures at which chlorosilanes and TiCl₄ begin to etch fluoride powders, which tests only an order. Over 17 cases, the energy of an atom's whole removal from one flat face in r²SCAN+rVV10 put 28 of 38 like pairs (74%) in the measured order, where the mark was 75% and chance gives 50%. Those cases rest on seven slabs, and no other ligand or sort of surface was tested.", "A search with twice the effort and another seed led DFT to a form of one of the changed surfaces over 0.1 eV lower in 11 of 46 repeated cases (by up to 1.33 eV). Those repeats were made without any deeper search. On halides, slabs with 1.5 to 2.1 times the atoms changed 12 cases' energies by 0.076 eV on average (2.1% of their mean size), and by at most 0.22. VASP, on the same structures and where it found the same total moments, changed 26 cases' energies by 0.035 eV on average (1.3% of their mean size), and by at most 0.18. A finer k-mesh changed 24 cases' energies by 0.007 eV on average (0.2% of their mean size), and by at most 0.08.", "With two or more ligands on the atom, one search alone can miss a far lower form. ", "Molecules and crystals passed our check of the changes between like cases, against measured or tabulated enthalpies, which include the vibrations that these energies lack. r²SCAN+rVV10's mean errors, with their shares of the enthalpies' mean size, were 0.17 eV (5%) for 19 sublimations of halides, 0.10 eV (9%) for 13 gaseous dimers and adducts, 0.31 eV (33%) for 9 gas reactions that each exchange two to four F for Cl (half of it from InF₃ alone) and 0.33 eV (35%) for 4 reactions that form gaseous acetylacetonates. In the first two groups its values mostly lie above the enthalpies. On r²SCAN+rVV10's structures the four shares were 4, 8, 50 and 52% in HSE06-D3(BJ); 11, 10, 39 and 46% in rev-vdW-DF2; 43, 42, 41 and 53% in RPBE; 4, 5, 35 and 24% in ωB97M-V.", "Energies are electronic ones, extrapolated to no smearing, with no zero-point, thermal or entropy terms and no spin–orbit coupling. They hold for this slab and coverage, and the slab's size wasn't varied for this case.", "These are differences between minima. No barrier was calculated, nor any decomposition of the ligands, and each gas is the one written molecule, though some would condense or form larger ones."], "values": [{"quantity": "energy to take up the last ligand from its acid", "definition": "[the surface with 2 Br on its Al atom and 2 F fewer] + HBr → [the surface with 3 Br on its Al atom and 3 F fewer] + HF", "eV": {"r²SCAN+rVV10": 1.92, "HSE06-D3(BJ)": 1.49, "rev-vdW-DF2": 1.55, "RPBE": 0.71, "ωB97M-V": 1.82}, "agreement": "The 4 methods with dispersion agree on the sign, and span 0.43 eV, or 22% of r²SCAN+rVV10's value. RPBE, without dispersion, has the same sign as r²SCAN+rVV10."}, {"quantity": "energy for the atom to leave with its ligands", "definition": "[the surface with 3 Br on its Al atom and 3 F fewer] → [the surface without its Al atom and 3 F] + AlBr₃", "eV": {"r²SCAN+rVV10": 2.82, "HSE06-D3(BJ)": 2.71, "rev-vdW-DF2": 2.32, "RPBE": 0.97, "ωB97M-V": 2.78}, "agreement": "The 4 methods with dispersion agree on the sign, and span 0.50 eV, or 18% of r²SCAN+rVV10's value. RPBE, without dispersion, has the same sign as r²SCAN+rVV10."}, {"quantity": "energy for the atom to leave as its plain halide", "definition": "[the starting surface] → [the surface without its Al atom and 3 F] + AlF₃", "eV": {"r²SCAN+rVV10": 5.7, "HSE06-D3(BJ)": 5.23, "rev-vdW-DF2": 4.76, "RPBE": 3.24, "ωB97M-V": 5.46}, "agreement": "The 4 methods with dispersion agree on the sign, and span 0.94 eV, or 16% of r²SCAN+rVV10's value. RPBE, without dispersion, has the same sign as r²SCAN+rVV10."}, {"quantity": "energy of the whole removal from this site", "definition": "[the starting surface] + 3 HBr → [the surface without its Al atom and 3 F] + AlBr₃ + 3 HF", "eV": {"r²SCAN+rVV10": 6.36, "HSE06-D3(BJ)": 5.62, "rev-vdW-DF2": 5.49, "RPBE": 3.83, "ωB97M-V": 6.12}, "agreement": "The 4 methods with dispersion agree on the sign, and span 0.87 eV, or 14% of r²SCAN+rVV10's value. RPBE, without dispersion, has the same sign as r²SCAN+rVV10."}, {"quantity": "energy of the vacancy's healing", "definition": "[the surface without its Al atom and 3 F] → [the surface without its Al atom and 3 F, with its other metal atoms free to change sites]", "eV": {"r²SCAN+rVV10": -0.71, "HSE06-D3(BJ)": -0.54, "rev-vdW-DF2": -0.72, "RPBE": -0.78, "ωB97M-V": -0.74}, "agreement": "The 4 methods with dispersion agree on the sign, and span 0.20 eV, or 28% of r²SCAN+rVV10's value. RPBE, without dispersion, has the same sign as r²SCAN+rVV10."}, {"quantity": "energy of the whole removal from the bulk crystal", "definition": "[one Al atom's share of the bulk crystal] + 3 HBr → AlBr₃ + 3 HF", "eV": {"r²SCAN+rVV10": 4.1, "HSE06-D3(BJ)": 3.52, "rev-vdW-DF2": 3.56, "RPBE": 2.4, "ωB97M-V": 3.91}, "agreement": "The 4 methods with dispersion agree on the sign, and span 0.58 eV, or 14% of r²SCAN+rVV10's value. RPBE, without dispersion, has the same sign as r²SCAN+rVV10."}, {"quantity": "dimerisation energy of the product", "definition": "2 AlBr₃ → (AlBr₃)₂", "eV": {"r²SCAN+rVV10": -1.28, "HSE06-D3(BJ)": -1.35, "rev-vdW-DF2": -1.13, "RPBE": -0.78, "ωB97M-V": -1.25}, "agreement": "The 4 methods with dispersion agree on the sign, and span 0.22 eV, or 17% of r²SCAN+rVV10's value. RPBE, without dispersion, has the same sign as r²SCAN+rVV10."}, {"quantity": "energy to take up the last ligand from another reagent", "definition": "[the surface with 2 Br on its Al atom and 2 F fewer] + SiBr₄ → [the surface with 3 Br on its Al atom and 3 F fewer] + SiFBr₃", "eV": {"r²SCAN+rVV10": 1.37, "HSE06-D3(BJ)": 1.09, "rev-vdW-DF2": 1.06, "RPBE": 0.25, "ωB97M-V": 1.29}, "agreement": "The 4 methods with dispersion agree on the sign, and span 0.31 eV, or 23% of r²SCAN+rVV10's value. RPBE, without dispersion, has the same sign as r²SCAN+rVV10."}, {"quantity": "energy of the whole removal from this site by that reagent", "definition": "[the starting surface] + 3 SiBr₄ → [the surface without its Al atom and 3 F] + AlBr₃ + 3 SiFBr₃", "eV": {"r²SCAN+rVV10": 4.72, "HSE06-D3(BJ)": 4.41, "rev-vdW-DF2": 4.05, "RPBE": 2.46, "ωB97M-V": 4.51}, "agreement": "The 4 methods with dispersion agree on the sign, and span 0.67 eV, or 14% of r²SCAN+rVV10's value. RPBE, without dispersion, has the same sign as r²SCAN+rVV10."}], "notes": ["In the search for the surface with 2 Br on its Al atom and 2 F fewer, the learned potential met a form 1.01 eV below its own lowest, in which a ligand was no longer bonded to the reacting atom, and which DFT didn't calculate. That form was passed over, so the state may be metastable.", "In the search for the surface with 3 Br on its Al atom and 3 F fewer, the learned potential met a form 1.94 eV below its own lowest, in which a ligand was no longer bonded to the reacting atom, and which DFT didn't calculate. That form was passed over, so the state may be metastable.", "With 3 Br, the Al atom has moved 2.8 Å from its site, and is already partly removed.", "The energies of leaving and removal are to the vacancy at the atom's own site. Adding the energy of healing gives them once its neighbours have moved."], "states": {"about": "All of these are r²SCAN+rVV10's, unless a key names another method. An atom's number is its place in the cell, and a bonded neighbour is any atom within about 1.3 times the sum of the covalent radii. A slab's gap and edges are those of the whole thin slab at its k-points, surface states and underside included, so they aren't the material's own. Where a molecule has no bound empty level, its LUMO is a state of its box. The dipole is the whole cell's, and is positive where its positive end is on top. Numbers differ from state to state. Positions are those of the reacting atom, its ligands and their bonded neighbours, or of the atoms around a vacancy, with the vacuum along +z.", "each": [{"state": "the starting surface", "formula": "Al₄₈F₁₄₄", "bonded_neighbours_Å": {"Al16": "F102 1.73, F103 1.75, F101 1.76, F100 1.76, F104 1.76"}, "bonds_that_tie_it_to_the_surface_Å": {"Al16": [1.73, 1.75, 1.76, 1.76, 1.76]}, "bader_charges_e": {"Al16": 2.66}, "gap_eV": {"r²SCAN+rVV10": 6.76, "HSE06-D3(BJ)": 8.2}, "band_edges_from_the_vacuum_eV": {"r²SCAN+rVV10": {"highest_filled": -10.18, "lowest_empty": -3.42}, "HSE06-D3(BJ)": {"highest_filled": -11.37, "lowest_empty": -3.17}}, "dipole_e_Å": 0.0, "positions_Å": "Al16 10.92 3.88 14.53; F100 12.66 4.09 14.42; F101 10.80 5.52 15.13; F102 10.51 4.20 12.88; F103 9.29 3.56 15.10; F104 11.20 2.14 14.41"}, {"state": "the surface with 2 Br on its Al atom and 2 F fewer", "formula": "Al₄₈Br₂F₁₄₂", "bonded_neighbours_Å": {"Al16": "F102 1.75, F100 1.77, F176 1.79, F101 1.82, Br191 2.53, Br192 2.78"}, "bonds_that_tie_it_to_the_surface_Å": {"Al16": [1.75, 1.77, 1.79, 1.82]}, "ligands'_bonds_to_metal_atoms_Å": ["Br: Br191–Al15 2.50, Br191–Al16 2.53", "Br: Br192–Al16 2.78, Br192–Al18 2.46"], "rise_from_its_starting_place_Å": 0.18, "bader_charges_e": {"Al16": 2.6, "Br191": -0.75, "Br192": -0.75, "sum over the ligands": -1.5}, "gap_eV": {"r²SCAN+rVV10": 5.35, "HSE06-D3(BJ)": 6.16}, "dipole_e_Å": 0.48}, {"state": "the surface with 3 Br on its Al atom and 3 F fewer", "formula": "Al₄₈Br₃F₁₄₁", "other_starts_relaxed_by_dft_lie_higher_by_eV": [0.11, 0.14, 0.33, 0.54, 0.58, 0.69], "bonded_neighbours_Å": {"Al16": "F175 1.77, F177 1.88, Br192 2.22, Br191 2.39, Br190 2.72"}, "bonds_that_tie_it_to_the_surface_Å": {"Al16": [1.77, 1.88]}, "ligands'_bonds_to_metal_atoms_Å": ["Br: Br190–Al15 2.42, Br190–Al16 2.72", "Br: Br191–Al16 2.39, Br191–Al31 2.58", "Br: Br192–Al16 2.22"], "rise_from_its_starting_place_Å": 2.2, "bader_charges_e": {"Al16": 2.49, "Br190": -0.78, "Br191": -0.77, "Br192": -0.76, "sum over the ligands": -2.3}, "gap_eV": {"r²SCAN+rVV10": 4.99, "HSE06-D3(BJ)": 5.77}, "band_edges_from_the_vacuum_eV": {"r²SCAN+rVV10": {"highest_filled": -7.98, "lowest_empty": -2.99}, "HSE06-D3(BJ)": {"highest_filled": -8.52, "lowest_empty": -2.76}}, "dipole_e_Å": 0.71, "positions_Å": "Al15 11.15 7.28 14.84; Al16 9.83 5.20 16.73; Al31 7.62 7.31 14.67; F175 10.66 5.56 15.21; F177 8.82 3.92 15.80; Br190 11.06 7.58 17.24; Br191 7.83 6.45 17.10; Br192 10.66 3.97 18.38"}, {"state": "HBr", "formula": "HBr", "bonded_neighbours_Å": {"H1": "Br2 1.42"}, "bader_charges_e": {"H1": 0.13, "Br2": -0.13}}, {"state": "HF", "formula": "HF", "bonded_neighbours_Å": {"H1": "F2 0.92"}, "bader_charges_e": {"H1": 0.72, "F2": -0.72}}, {"state": "the surface without its Al atom and 3 F", "formula": "Al₄₇F₁₄₁", "other_starts_relaxed_by_dft_lie_higher_by_eV": [0.11, 0.18, 0.31], "bonded_neighbours_Å": {"F100": "Al14 1.70", "F101": "Al17 1.64", "Al35": "F176 1.64, F146 1.74, F91 1.78, F103 1.85, F141 1.87", "Al15": "F174 1.64, F98 1.77, F97 1.80, F99 1.82, F137 1.84", "Al17": "F101 1.64, F60 1.76, F114 1.81, F64 1.83, F102 1.83", "Al44": "F179 1.64, F171 1.72, F166 1.77, F167 1.85, F172 1.88", "F99": "Al43 1.78, Al15 1.82", "Al43": "F170 1.73, F168 1.75, F172 1.76, F169 1.77, F99 1.78"}, "gap_eV": {"r²SCAN+rVV10": 6.02, "HSE06-D3(BJ)": 7.42}, "dipole_e_Å": 0.46, "positions_Å": "Al15 11.12 7.30 14.75; Al17 10.87 0.34 14.80; Al35 7.53 3.87 14.70; Al43 14.56 7.33 14.50; Al44 14.53 3.80 14.86; F99 12.89 7.02 15.03; F100 10.51 4.28 12.85; F101 11.01 1.89 15.33"}, {"state": "AlBr₃", "formula": "AlBr₃", "bonded_neighbours_Å": {"Al1": "Br4 2.22, Br3 2.22, Br2 2.22"}, "bader_charges_e": {"Al1": 2.34, "Br2": -0.78, "Br3": -0.78, "Br4": -0.78}, "homo_lumo_gap_eV": {"r²SCAN+rVV10": 5.58, "HSE06-D3(BJ)": 6.14}, "positions_Å": "Al1 8.40 7.67 7.59; Br2 6.44 6.99 6.78; Br3 9.19 6.76 9.46; Br4 9.55 9.24 6.53"}, {"state": "AlF₃", "formula": "AlF₃", "bonded_neighbours_Å": {"Al1": "F4 1.63, F3 1.63, F2 1.63"}, "bader_charges_e": {"Al1": 2.6, "F4": -0.87}}, {"state": "the surface without its Al atom and 3 F, with its other metal atoms free to change sites", "formula": "Al₄₇F₁₄₁", "other_starts_relaxed_by_dft_lie_higher_by_eV": [0.34, 0.46, 0.76, 0.89], "bonded_neighbours_Å": {"Al44": "F101 1.77, F100 1.78, F99 1.81, F91 1.90, F102 1.93, F142 1.97", "F102": "Al17 1.89, Al44 1.93", "F99": "Al44 1.81, Al15 1.90", "F100": "Al44 1.78, Al14 1.80", "F101": "Al44 1.77, Al35 1.84", "Al35": "F177 1.63, F175 1.81, F104 1.82, F178 1.83, F101 1.84", "Al16": "F136 1.76, F149 1.78, F105 1.80, F178 1.82, F104 1.82, F103 1.83", "Al33": "F171 1.63, F148 1.77, F147 1.80, F172 1.81, F166 1.89"}, "gap_eV": {"r²SCAN+rVV10": 6.68, "HSE06-D3(BJ)": 8.1}, "dipole_e_Å": 0.27}, {"state": "(AlBr₃)₂", "formula": "Al₂Br₆", "bonded_neighbours_Å": {"Al1": "Br4 2.23, Br3 2.23, Br7 2.43, Br2 2.43", "Al5": "Br6 2.23, Br8 2.23, Br2 2.43, Br7 2.43"}, "bader_charges_e": {"Al1": 2.37, "Al5": 2.37, "Br8": -0.78}}, {"state": "SiBr₄", "formula": "SiBr₄", "bonded_neighbours_Å": {"Si1": "Br4 2.19, Br3 2.19, Br5 2.19, Br2 2.19"}, "bader_charges_e": {"Si1": 2.72, "Br5": -0.68}}, {"state": "SiFBr₃", "formula": "SiBr₃F", "bonded_neighbours_Å": {"Si1": "F2 1.58, Br3 2.18, Br4 2.18, Br5 2.18"}, "bader_charges_e": {"Si1": 2.94, "F2": -0.86, "Br5": -0.69}}]}, "run_times": ["r²SCAN+rVV10 relaxation in our DFT code, with the learned potential PET-MAD choosing the steps, 18 runs (188 to 192 atoms): 56 to 247 s each on 16 vCPUs (AMD EPYC, AMD EPYC 9755, Intel Xeon, Intel Xeon 6975P-C).", "r²SCAN+rVV10 single point in our DFT code, with a search for lower electronic states, 18 runs (188 to 192 atoms): 75 to 388 s each on 16 vCPUs (AMD EPYC, AMD EPYC 9755, Intel Xeon, Intel Xeon 6975P-C).", "search for low forms with the learned potential PET-MAD and D3(BJ), 7 runs (188 to 192 atoms): 2,287 to 7,490 s each on 16 vCPUs (AMD EPYC, Intel Xeon).", "search for low forms with the learned potential PET-MAD and D3(BJ), 3 runs (188 to 192 atoms): 2,976 to 3,801 s each on 32 vCPUs (AMD EPYC).", "rev-vdW-DF2 single point in our DFT code, with a search for lower electronic states, 5 runs (188 to 192 atoms): 57 to 169 s each on 16 vCPUs (AMD EPYC, AMD EPYC 9755, Intel Xeon).", "RPBE single point in our DFT code, with a search for lower electronic states, 5 runs (188 to 192 atoms): 40 to 109 s each on 16 vCPUs (AMD EPYC, AMD EPYC 9755, Intel Xeon).", "HSE06-D3(BJ) single point in our DFT code, with a search for lower electronic states, 2 runs (188 to 192 atoms): 16 to 24 s each on one H200.", "ωB97M-V single point in our DFT code, with a search for lower electronic states, 2 runs (188 to 192 atoms): 45 to 52 s each on one H200.", "HSE06-D3(BJ) single point in our DFT code, with a search for lower electronic states, 2 runs (192 atoms): 892 to 1,324 s each on 16 vCPUs (Intel Xeon).", "ωB97M-V single point in our DFT code, with a search for lower electronic states, 2 runs (192 atoms): 1,720 to 3,006 s each on 16 vCPUs (AMD EPYC, Intel Xeon).", "search for a molecule's low forms with the learned potential OrbMol-v2, 7 runs (2 to 7 atoms): 9 to 25 s each on 8 vCPUs (AMD EPYC, Intel Xeon).", "r²SCAN+rVV10 relaxation of a molecule in our DFT code, with the learned potential OrbMol-v2 choosing the steps, 7 runs (2 to 8 atoms): 12 to 18 s each on 16 vCPUs (AMD EPYC).", "r²SCAN+rVV10 single point of a molecule in our DFT code, with a search for lower electronic states, 6 runs (2 to 5 atoms): 29 to 37 s each on 8 vCPUs (AMD EPYC).", "rev-vdW-DF2 single point of a molecule in our DFT code, with a search for lower electronic states, 6 runs (2 to 5 atoms): 18 to 25 s each on 8 vCPUs (AMD EPYC).", "RPBE single point of a molecule in our DFT code, with a search for lower electronic states, 6 runs (2 to 5 atoms): 9 to 13 s each on 8 vCPUs (AMD EPYC).", "HSE06-D3(BJ) single point of a molecule in our DFT code, with a search for lower electronic states, 3 runs (2 to 4 atoms): 19 to 21 s each on 8 vCPUs (AMD EPYC).", "ωB97M-V single point of a molecule in our DFT code, with a search for lower electronic states, 3 runs (2 to 4 atoms): 59 to 66 s each on 8 vCPUs (AMD EPYC).", "HSE06-D3(BJ) single point of a molecule in our DFT code, with a search for lower electronic states (4 atoms): 9 s on one H100.", "ωB97M-V single point of a molecule in our DFT code, with a search for lower electronic states, 3 runs (4 to 8 atoms): 15 to 20 s each on one H200.", "HSE06-D3(BJ) single point in our DFT code, with a search for lower electronic states (188 atoms): 29 s on one H100.", "ωB97M-V single point in our DFT code, with a search for lower electronic states (188 atoms): 46 s on one H100.", "r²SCAN+rVV10 single point of a molecule in our DFT code, with a search for lower electronic states (8 atoms): 24 s on 16 vCPUs (AMD EPYC).", "rev-vdW-DF2 single point of a molecule in our DFT code, with a search for lower electronic states (8 atoms): 16 s on 16 vCPUs (AMD EPYC).", "RPBE single point of a molecule in our DFT code, with a search for lower electronic states (8 atoms): 9 s on 16 vCPUs (AMD EPYC).", "HSE06-D3(BJ) single point of a molecule in our DFT code, with a search for lower electronic states, 3 runs (5 to 8 atoms): 11 to 13 s each on one H200.", "ωB97M-V single point of a molecule in our DFT code, with a search for lower electronic states (5 atoms): 17 s on one H100.", "r²SCAN+rVV10 single point of the bulk crystal in our DFT code, with a search for lower electronic states (8 atoms): 4 s on 16 vCPUs (AMD EPYC).", "rev-vdW-DF2 single point of the bulk crystal in our DFT code, with a search for lower electronic states (8 atoms): 4 s on 16 vCPUs (AMD EPYC).", "RPBE single point of the bulk crystal in our DFT code, with a search for lower electronic states (8 atoms): 3 s on 16 vCPUs (AMD EPYC).", "HSE06-D3(BJ) single point of the bulk crystal in our DFT code, with a search for lower electronic states (8 atoms): 42 s on 16 vCPUs (AMD EPYC).", "ωB97M-V single point of the bulk crystal in our DFT code, with a search for lower electronic states (8 atoms): 23 s on one H200."]}